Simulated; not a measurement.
{"formula": "PrNi3In6", "space_group": "Pmmn", "property": "plasma frequency and Fermi velocity", "method": {"name": "r²SCAN", "program": "Our DFT code and BoltzTraP2 26.3.1", "known_error": "In our tests on 28 metals, its plasma frequencies missed the measured ones by 13% in the median and were mostly too high, most of all in the magnets Fe and FeSn, at 1.7 and 2.6 times the measured."}, "notes": ["BoltzTraP2 interpolated the bands from 1620 irreducible k-points. The sums over the Fermi surface are at 300 K, without spin–orbit coupling. The plasma frequency is Drude's, unscreened. All electrons are taken to have one mean free path λ, which isn't calculated. Correlations that make electrons heavier are left out.", "The remaining notes are on the crystal's structure and ground state.", "Pr is calculated as trivalent, with its 4f electrons held in the core, so their moment and levels are left out. Its PAW file is pslibrary's, regenerated with an added f projector that was set by agreement with VASP."], "values": {"plasma_frequency_eV": 3.73, "rms_fermi_velocity_1e5_m_per_s": 5.02, "resistivity_times_mean_free_path_1e-16_ohm_m2": 18.4, "lowest_plasma_frequency_eV": 2.65, "highest_plasma_frequency_eV": 4.65, "resistivity_times_mean_free_path_along_best_axis_1e-16_ohm_m2": 11.9, "resistivity_times_mean_free_path_along_worst_axis_1e-16_ohm_m2": 35.0}, "structure": {"origin_choice": 2, "cell": {"a": 4.35, "b": 7.569, "c": 12.099}, "sites": [["Pr", "2a", 0.25, 0.25, 0.178], ["Ni", "2b", 0.25, 0.75, 0.0362], ["Ni", "4e", 0.25, 0.5755, 0.4341], ["In", "2a", 0.25, 0.25, 0.4891], ["In", "2b", 0.25, 0.75, 0.2498], ["In", "4e", 0.25, 0.0513, 0.9174], ["In", "4e", 0.25, 0.5449, 0.6603]], "relaxed_in": "r²SCAN", "starting_structure": "a calculated one from the Open Quantum Materials Database"}, "ground_state": {"method": "r²SCAN", "program": "our DFT code", "energy_above_hull_meV_per_atom": 9, "magnetic_order_without_4f_moments": "none"}, "notes_on_the_results": {"notes": ["The plasma frequency is 4.65 eV along a, 3.63 along b and 2.65 along c, with a root mean square of 3.73. On their own k-mesh, these sums have 0.42 states per eV and atom at the Fermi level.", "The resistivity times λ is 11.9 × 10⁻¹⁶ Ω m² along a, 19.8 along b and 35.0 along c, with a harmonic mean of 18.4."]}, "run_times": {"this_property": ["Our DFT code, r²SCAN single point with band energies, 10 runs (20 atoms, 112 k-points): from 20 s (bands at 46 k-points) to 95 s (bands at 810 k-points) on 16 vCPUs (AMD EPYC), summing to 11 min.", "BoltzTraP2, band interpolation and Boltzmann transport, 5 runs (20 atoms, 10 bands): from 3 s (108 irreducible k-points) to 11 s (1,620 irreducible k-points) on 4 vCPUs (AMD EPYC), summing to 27 s.", "Together these used 2.9 vCPU-hours."]}}